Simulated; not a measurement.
{"material": "amorphous Al₂O₃ on SiGe", "family": "amorphous insulators on silicon, germanium and other cubic channels", "design": {"channel": "SiGe", "host": "Al", "guest": "Al", "share": 0.5, "nitrogen": 0}, "what": "one periodic stack of amorphous Al₂O₃ and SiGe(001), with two interfaces", "formula": "Al58Ge44O103Si44", "method": "A stack is periodic, with two abrupt interfaces on SiGe(001), and has no native oxide, interlayer, hydrogen or fixed charge. The insulator has just enough extra anions to take the electrons of the faces' cut bonds. The channel is an unstrained, ordered cell of eight atoms, and not a random alloy. The insulator was melted and quenched between the faces by the learned potential PET-MAD, with every mass set to 25 u, under restraints that keep the channel whole, its back bonds free of anions, the anions apart and the film unpolarised. Then r²SCAN relaxed it for up to about eight steps at one k-point, with the channel's inner planes held, and lined up the two sides by the potentials at their atoms. The insulator's edges are medians over 6 cells of the glass alone, which PET-MAD quenched and r²SCAN relaxed. They are from PBE0 with 1/ε∞ of exact exchange, in one snapshot of PET-MAD's zero-point and 300 K vibrations. The channel's edges are HSE06's at r²SCAN's lattice, with the valence edge raised as spin–orbit coupling raises r²SCAN's. The code is our DFT code, but for the channel's lattice and spin–orbit shift and the glass's ε∞, which are VASP's.", "check_against_measurements": {"summary": "This method failed its check, against internal photoemission from one group on 12 channels and photoemission from seven groups on silicon. Between channels, a change in the insulator's conduction edge over the channel's valence edge was 0.68 eV off (root mean square), where 0.5 was allowed and predicting no change gives 0.70. A change of insulator was 0.69 eV off for electrons, against 0.64, and 0.87 for holes, against 0.92. Without silica, both were about twice as far off as predicting no change. Against internal photoemission, the conduction edges of insulators other than silica lay 0.5 eV too low on silicon, on average, and 0.5 eV too high on germanium. Barriers for holes were 0.7 eV too high on average, and Al₂O₃'s and HfO₂'s on silicon 0.9 to 2.3 eV too high. Nine of the alloy channels weren't compared, SiGe among them. The channel's gap, which the barrier for electrons subtracts, is unchecked, as are the density, the permittivity and the bonds.", "properties": {}}, "caveats": ["The potential feels no long-range field, and it sets where the ions near the interface end up, and so the interface's dipole. Melting eight pairs again in r²SCAN moved their mean barriers by up to 0.7 eV, and the standard errors leave that out.", "A stack has a gap if r²SCAN gives it over 0.3 eV at its one k-point. The others are averaged in, and the mean is unsound if they are the majority.", "By our own rule, a cell is partly crystallised if its cations' strongest Bragg peak is over half a perfect crystal's. Glassy ones have 0.15 to 0.4 of it, and some lie between.", "The hybrid's gaps of these glasses can miss those of real films by about 2 eV either way. Silica's is 9.9 eV against a measured 8.9 (Afanas'ev and Stesmans, 2000)."], "this_stack": {"electron_barrier_ev": 1.863, "hole_barrier_ev": 4.506, "r2scan_gap_at_one_k_point_ev": 0.043}, "mean_of_all_stacks": {"electron_barrier_ev": 2.337, "hole_barrier_ev": 4.032, "percent_with_a_gap": 90.0}, "partly_crystallised": false, "strongest_bragg_peak_of_the_cations": 0.181, "mean_atom_of_the_channel_faces": {"bonds_to_insulator_anions": 2.0, "bonds_to_insulator_cations": 0.062, "bonds_along_the_face": 0.0, "share_with_under_four_bonds": 0.062}, "largest_force_left_ev_angstrom": 0.104, "quench_ps": 13.8, "structure_from_learned_potential": {"lattice_angstrom": [[11.106, 0.0, 0.0], [0.0, 11.106, 0.0], [0.0, 0.0, 31.379]], "sites_fractional": [["Si", 0.0294, 0.0081, 0.4516], ["Ge", 0.2309, 0.2393, 0.4349], ["Si", 0.0195, 0.5293, 0.4676], ["Ge", 0.2422, 0.7169, 0.4452], ["Si", 0.5256, 0.0317, 0.4541], ["Ge", 0.7293, 0.2441, 0.4398], ["Si", 0.5159, 0.4939, 0.444], ["Ge", 0.7237, 0.7266, 0.447], ["Si", 0.1063, 0.3873, 0.3986], ["Ge", 0.3863, 0.1158, 0.4011], ["Si", 0.1249, 0.8685, 0.4032], ["Ge", 0.3848, 0.6142, 0.399], ["Si", 0.6181, 0.3734, 0.394], ["Ge", 0.8836, 0.1169, 0.4043], ["Si", 0.6072, 0.8744, 0.4046], ["Ge", 0.8875, 0.6115, 0.4063], ["Si", 0.0007, 0.2469, 0.3556], ["Ge", 0.2471, 0.9957, 0.3564], ["Si", 0.9997, 0.7482, 0.3575], ["Ge", 0.2465, 0.4967, 0.3547], ["Si", 0.4973, 0.2462, 0.3531], ["Ge", 0.7453, 0.9959, 0.3585], ["Si", 0.4994, 0.7502, 0.3556], ["Ge", 0.7518, 0.5027, 0.3554], ["Si", 0.1223, 0.125, 0.3097], ["Ge", 0.3778, 0.375, 0.3097], ["Si", 0.1223, 0.625, 0.3097], ["Ge", 0.3778, 0.875, 0.3097], ["Si", 0.6223, 0.125, 0.3097], ["Ge", 0.8778, 0.375, 0.3097], ["Si", 0.6223, 0.625, 0.3097], ["Ge", 0.8778, 0.875, 0.3097], ["Si", 0.0027, 0.0, 0.2655], ["Ge", 0.2472, 0.25, 0.2655], ["Si", 0.0027, 0.5, 0.2655], ["Ge", 0.2472, 0.75, 0.2655], ["Si", 0.5027, 0.0, 0.2655], ["Ge", 0.7472, 0.25, 0.2655], ["Si", 0.5027, 0.5, 0.2655], ["Ge", 0.7472, 0.75, 0.2655], ["Si", 0.1223, 0.375, 0.2212], ["Ge", 0.3778, 0.125, 0.2212], ["Si", 0.1223, 0.875, 0.2212], ["Ge", 0.3778, 0.625, 0.2212], ["Si", 0.6223, 0.375, 0.2212], ["Ge", 0.8778, 0.125, 0.2212], ["Si", 0.6223, 0.875, 0.2212], ["Ge", 0.8778, 0.625, 0.2212], ["Si", 0.0027, 0.25, 0.177], ["Ge", 0.2472, 0.0, 0.177], ["Si", 0.0027, 0.75, 0.177], ["Ge", 0.2472, 0.5, 0.177], ["Si", 0.5027, 0.25, 0.177], ["Ge", 0.7472, 0.0, 0.177], ["Si", 0.5027, 0.75, 0.177], ["Ge", 0.7472, 0.5, 0.177], ["Si", 0.1223, 0.125, 0.1327], ["Ge", 0.3778, 0.375, 0.1327], ["Si", 0.1223, 0.625, 0.1327], ["Ge", 0.3778, 0.875, 0.1327], ["Si", 0.6223, 0.125, 0.1327], ["Ge", 0.8778, 0.375, 0.1327], ["Si", 0.6223, 0.625, 0.1327], ["Ge", 0.8778, 0.875, 0.1327], ["Si", 0.0025, 0.0003, 0.0892], ["Ge", 0.2531, 0.2505, 0.0881], ["Si", 0.0033, 0.5037, 0.0895], ["Ge", 0.2515, 0.7486, 0.0895], ["Si", 0.498, 0.0058, 0.0871], ["Ge", 0.7483, 0.2488, 0.09], ["Si", 0.4992, 0.5021, 0.0893], ["Ge", 0.7448, 0.7566, 0.0879], ["Si", 0.1325, 0.3862, 0.0472], ["Ge", 0.383, 0.1348, 0.0402], ["Si", 0.1396, 0.887, 0.0485], ["Ge", 0.3813, 0.629, 0.0439], ["Si", 0.6231, 0.3763, 0.049], ["Ge", 0.8818, 0.1305, 0.0459], ["Si", 0.6135, 0.8798, 0.0426], ["Ge", 0.8921, 0.6419, 0.0474], ["Si", 0.0354, 0.2382, 0.0088], ["Ge", 0.2429, 0.0137, 0.994], ["Si", 0.0347, 0.7545, 0.0052], ["Ge", 0.2329, 0.5315, 0.9983], ["Si", 0.5292, 0.2506, 0.9988], ["Ge", 0.729, 0.0277, 0.0025], ["Si", 0.5271, 0.722, 0.9992], ["Ge", 0.7467, 0.5181, 0.012], ["O", 0.4063, 0.8923, 0.5642], ["O", 0.1646, 0.6817, 0.7759], ["O", 0.9939, 0.3031, 0.9652], ["Al", 0.2746, 0.9076, 0.5937], ["Al", 0.8368, 0.2804, 0.7396], ["O", 0.4601, 0.0435, 0.8264], ["O", 0.1292, 0.2106, 0.7318], ["O", 0.7808, 0.2279, 0.6933], ["Al", 0.9627, 0.1578, 0.573], ["O", 0.9, 0.6365, 0.7278], ["Al", 0.0832, 0.6342, 0.8213], ["Al", 0.578, 0.4878, 0.6619], ["O", 0.9121, 0.7695, 0.5672], ["O", 0.5198, 0.4225, 0.7078], ["Al", 0.2848, 0.5871, 0.7531], ["O", 0.2459, 0.279, 0.4919], ["Al", 0.2635, 0.165, 0.8805], ["Al", 0.8476, 0.8781, 0.6079], ["O", 0.2814, 0.5121, 0.9463], ["Al", 0.2873, 0.5334, 0.8923], ["O", 0.3143, 0.6478, 0.5658], ["O", 0.7454, 0.2169, 0.8294], ["O", 0.6795, 0.5943, 0.6822], ["Al", 0.3725, 0.342, 0.5204], ["O", 0.846, 0.7545, 0.6484], ["O", 0.0795, 0.6616, 0.6587], ["O", 0.7777, 0.9719, 0.951], ["O", 0.8779, 0.2216, 0.6151], ["Al", 0.4018, 0.8215, 0.7597], ["Al", 0.2901, 0.048, 0.8039], ["O", 0.6153, 0.5742, 0.4728], ["O", 0.6339, 0.1271, 0.4601], ["O", 0.0125, 0.9386, 0.4962], ["O", 0.5426, 0.9045, 0.8998], ["O", 0.5869, 0.7269, 0.8457], ["Al", 0.6328, 0.9533, 0.7259], ["Al", 0.6161, 0.9664, 0.6281], ["Al", 0.705, 0.9486, 0.8967], ["O", 0.1463, 0.8294, 0.5723], ["Al", 0.6564, 0.3535, 0.8159], ["O", 0.9565, 0.9966, 0.5833], ["O", 0.6097, 0.3409, 0.8751], ["Al", 0.884, 0.5077, 0.7622], ["Al", 0.5186, 0.1232, 0.7815], ["O", 0.0174, 0.2308, 0.8511], ["Al", 0.0212, 0.0689, 0.7433], ["O", 0.4662, 0.0122, 0.4993], ["O", 0.86, 0.4206, 0.5634], ["O", 0.5645, 0.8142, 0.6533], ["O", 0.1198, 0.1236, 0.0018], ["O", 0.4387, 0.4201, 0.4782], ["O", 0.5375, 0.279, 0.7868], ["O", 0.5494, 0.0799, 0.5977], ["O", 0.4026, 0.6369, 0.8738], ["Al", 0.8715, 0.3448, 0.5148], ["O", 0.6638, 0.0668, 0.765], ["Al", 0.8937, 0.8517, 0.8373], ["O", 0.0609, 0.5563, 0.5778], ["O", 0.4926, 0.3288, 0.9576], ["O", 0.9584, 0.3859, 0.7372], ["O", 0.5741, 0.4949, 0.8056], ["O", 0.1715, 0.238, 0.9146], ["Al", 0.0299, 0.3993, 0.8438], ["O", 0.1197, 0.6444, 0.9902], ["O", 0.0896, 0.2635, 0.5642], ["Al", 0.0135, 0.8787, 0.5469], ["O", 0.4604, 0.2262, 0.545], ["Al", 0.0892, 0.2494, 0.5066], ["Al", 0.8161, 0.378, 0.6165], ["Al", 0.9062, 0.5916, 0.556], ["O", 0.6289, 0.1471, 0.988], ["O", 0.0012, 0.0868, 0.684], ["Al", 0.9258, 0.9312, 0.9304], ["Al", 0.927, 0.6212, 0.6661], ["O", 0.2087, 0.0293, 0.8593], ["O", 0.3582, 0.3986, 0.8713], ["O", 0.3195, 0.7799, 0.4876], ["Al", 0.4124, 0.7357, 0.6619], ["O", 0.3235, 0.6446, 0.7018], ["Al", 0.5035, 0.0497, 0.8791], ["Al", 0.307, 0.1972, 0.6225], ["O", 0.6543, 0.3754, 0.6234], ["O", 0.2949, 0.207, 0.8247], ["O", 0.2816, 0.0998, 0.6706], ["Al", 0.6043, 0.5574, 0.5319], ["Al", 0.0555, 0.0731, 0.8436], ["Al", 0.4464, 0.0573, 0.554], ["O", 0.7427, 0.8425, 0.7161], ["Al", 0.1105, 0.3607, 0.7465], ["O", 0.1393, 0.3793, 0.8019], ["O", 0.121, 0.0326, 0.7879], ["O", 0.9998, 0.0517, 0.9065], ["O", 0.2351, 0.5163, 0.6265], ["Al", 0.394, 0.7566, 0.535], ["O", 0.4665, 0.5846, 0.636], ["Al", 0.3771, 0.5173, 0.5926], ["Al", 0.5354, 0.3006, 0.5902], ["O", 0.4132, 0.1642, 0.9007], ["Al", 0.4695, 0.3172, 0.9026], ["O", 0.1482, 0.5977, 0.4685], ["O", 0.2941, 0.0709, 0.5873], ["Al", 0.4992, 0.4169, 0.7598], ["Al", 0.1735, 0.6727, 0.5969], ["Al", 0.6921, 0.7681, 0.5451], ["Al", 0.0149, 0.2149, 0.9102], ["Al", 0.1379, 0.1735, 0.6776], ["O", 0.641, 0.6351, 0.0033], ["Al", 0.1468, 0.4049, 0.5912], ["O", 0.744, 0.3399, 0.485], ["O", 0.7388, 0.6148, 0.5564], ["O", 0.9859, 0.834, 0.9666], ["O", 0.7859, 0.4765, 0.9608], ["O", 0.9994, 0.8875, 0.7469], ["Al", 0.7206, 0.2275, 0.8843], ["Al", 0.2899, 0.3606, 0.8194], ["Al", 0.6546, 0.8283, 0.8094], ["O", 0.6449, 0.0989, 0.8979], ["Al", 0.8726, 0.7892, 0.7424], ["O", 0.1683, 0.2783, 0.6376], ["Al", 0.4866, 0.615, 0.8238], ["O", 0.2856, 0.4057, 0.5621], ["Al", 0.8522, 0.1272, 0.6604], ["O", 0.8929, 0.4801, 0.6478], ["O", 0.0392, 0.7883, 0.8301], ["O", 0.8425, 0.2491, 0.9157], ["Al", 0.5006, 0.7507, 0.8957], ["O", 0.0139, 0.3881, 0.4891], ["O", 0.1649, 0.5494, 0.8582], ["O", 0.8061, 0.7812, 0.7961], ["O", 0.3886, 0.0827, 0.7525], ["O", 0.5565, 0.8602, 0.767], ["O", 0.5511, 0.0267, 0.6856], ["O", 0.7424, 0.8056, 0.4944], ["O", 0.3817, 0.8655, 0.7068], ["O", 0.9731, 0.4357, 0.893], ["O", 0.9175, 0.0047, 0.8276], ["O", 0.5123, 0.4536, 0.5608], ["O", 0.6984, 0.8737, 0.5862], ["Al", 0.6977, 0.7415, 0.6704], ["O", 0.9276, 0.1941, 0.5198], ["O", 0.4889, 0.7291, 0.9502], ["O", 0.7759, 0.9941, 0.6458], ["Al", 0.1989, 0.5726, 0.6764], ["O", 0.7673, 0.3955, 0.7747], ["O", 0.9273, 0.5911, 0.5005], ["Al", 0.7891, 0.0812, 0.8038], ["O", 0.893, 0.1455, 0.7644], ["O", 0.4069, 0.6734, 0.7803], ["Al", 0.888, 0.3923, 0.9349], ["O", 0.5427, 0.7048, 0.5381], ["O", 0.8407, 0.8505, 0.8906], ["O", 0.4196, 0.3021, 0.627], ["O", 0.1809, 0.4835, 0.7228], ["Al", 0.1278, 0.8496, 0.7831], ["O", 0.7031, 0.9562, 0.8374], ["O", 0.1103, 0.1333, 0.4636], ["O", 0.9617, 0.5313, 0.8113], ["O", 0.2856, 0.8862, 0.7902], ["O", 0.2876, 0.7898, 0.6321], ["Al", 0.3947, 0.024, 0.6994], ["O", 0.3533, 0.4535, 0.7802]]}, "structure_after_r2scan": {"lattice_angstrom": [[11.106, 0.0, 0.0], [0.0, 11.106, 0.0], [0.0, 0.0, 31.379]], "sites_fractional": [["Si", 0.028, 0.0119, 0.449], ["Ge", 0.2359, 0.2428, 0.4368], ["Si", 0.0092, 0.5342, 0.4647], ["Ge", 0.2362, 0.7204, 0.442], ["Si", 0.523, 0.0306, 0.4507], ["Ge", 0.7274, 0.2412, 0.4349], ["Si", 0.5112, 0.4871, 0.4399], ["Ge", 0.7175, 0.7217, 0.4443], ["Si", 0.115, 0.3786, 0.3949], ["Ge", 0.3832, 0.118, 0.3999], ["Si", 0.1227, 0.8712, 0.4017], ["Ge", 0.3817, 0.6155, 0.3983], ["Si", 0.618, 0.3718, 0.391], ["Ge", 0.8829, 0.116, 0.4028], ["Si", 0.6057, 0.8724, 0.4024], ["Ge", 0.8835, 0.6106, 0.4037], ["Si", 0.999, 0.2448, 0.3547], ["Ge", 0.2462, 0.9958, 0.3555], ["Si", 0.9988, 0.7482, 0.3568], ["Ge", 0.2468, 0.498, 0.3536], ["Si", 0.4954, 0.2455, 0.3521], ["Ge", 0.7446, 0.9944, 0.3575], ["Si", 0.4975, 0.7486, 0.3544], ["Ge", 0.7513, 0.5011, 0.3537], ["Si", 0.1223, 0.125, 0.3097], ["Ge", 0.3778, 0.375, 0.3097], ["Si", 0.1223, 0.625, 0.3097], ["Ge", 0.3778, 0.875, 0.3097], ["Si", 0.6223, 0.125, 0.3097], ["Ge", 0.8778, 0.375, 0.3097], ["Si", 0.6223, 0.625, 0.3097], ["Ge", 0.8778, 0.875, 0.3097], ["Si", 0.0027, 0.0, 0.2655], ["Ge", 0.2472, 0.25, 0.2655], ["Si", 0.0027, 0.5, 0.2655], ["Ge", 0.2472, 0.75, 0.2655], ["Si", 0.5027, 0.0, 0.2655], ["Ge", 0.7472, 0.25, 0.2655], ["Si", 0.5027, 0.5, 0.2655], ["Ge", 0.7472, 0.75, 0.2655], ["Si", 0.1223, 0.375, 0.2212], ["Ge", 0.3778, 0.125, 0.2212], ["Si", 0.1223, 0.875, 0.2212], ["Ge", 0.3778, 0.625, 0.2212], ["Si", 0.6223, 0.375, 0.2212], ["Ge", 0.8778, 0.125, 0.2212], ["Si", 0.6223, 0.875, 0.2212], ["Ge", 0.8778, 0.625, 0.2212], ["Si", 0.0027, 0.25, 0.177], ["Ge", 0.2472, 0.0, 0.177], ["Si", 0.0027, 0.75, 0.177], ["Ge", 0.2472, 0.5, 0.177], ["Si", 0.5027, 0.25, 0.177], ["Ge", 0.7472, 0.0, 0.177], ["Si", 0.5027, 0.75, 0.177], ["Ge", 0.7472, 0.5, 0.177], ["Si", 0.1223, 0.125, 0.1327], ["Ge", 0.3778, 0.375, 0.1327], ["Si", 0.1223, 0.625, 0.1327], ["Ge", 0.3778, 0.875, 0.1327], ["Si", 0.6223, 0.125, 0.1327], ["Ge", 0.8778, 0.375, 0.1327], ["Si", 0.6223, 0.625, 0.1327], ["Ge", 0.8778, 0.875, 0.1327], ["Si", 0.0001, 0.0014, 0.0887], ["Ge", 0.2492, 0.2535, 0.0874], ["Si", 0.001, 0.5045, 0.0882], ["Ge", 0.2495, 0.7501, 0.0888], ["Si", 0.4968, 0.006, 0.0868], ["Ge", 0.7468, 0.2507, 0.0886], ["Si", 0.4978, 0.502, 0.0885], ["Ge", 0.7438, 0.7565, 0.0871], ["Si", 0.1252, 0.3833, 0.0438], ["Ge", 0.3805, 0.1359, 0.0401], ["Si", 0.1315, 0.8838, 0.047], ["Ge", 0.3771, 0.6272, 0.0423], ["Si", 0.6206, 0.3781, 0.0462], ["Ge", 0.8797, 0.1293, 0.0432], ["Si", 0.6102, 0.8783, 0.0411], ["Ge", 0.8875, 0.641, 0.0443], ["Si", 0.0324, 0.233, 0.0039], ["Ge", 0.2408, 0.0118, 0.9963], ["Si", 0.0303, 0.7532, 0.0016], ["Ge", 0.2263, 0.5306, 0.9962], ["Si", 0.5252, 0.2492, 0.9972], ["Ge", 0.7224, 0.0274, 0.0009], ["Si", 0.5208, 0.7227, 0.9972], ["Ge", 0.7387, 0.5221, 0.0081], ["O", 0.393, 0.8965, 0.5613], ["O", 0.1432, 0.6767, 0.7714], ["O", 0.9818, 0.2938, 0.9604], ["Al", 0.2596, 0.9081, 0.5908], ["Al", 0.8152, 0.2792, 0.7363], ["O", 0.4401, 0.0366, 0.8235], ["O", 0.1093, 0.2085, 0.7291], ["O", 0.7643, 0.2356, 0.6878], ["Al", 0.9509, 0.161, 0.5697], ["O", 0.8786, 0.633, 0.7238], ["Al", 0.0658, 0.6302, 0.8186], ["Al", 0.5594, 0.4818, 0.6575], ["O", 0.891, 0.776, 0.5628], ["O", 0.5025, 0.4226, 0.704], ["Al", 0.265, 0.5818, 0.7504], ["O", 0.2434, 0.2824, 0.4926], ["Al", 0.2467, 0.162, 0.8748], ["Al", 0.8332, 0.8822, 0.6061], ["O", 0.2712, 0.5021, 0.9438], ["Al", 0.2715, 0.5296, 0.8903], ["O", 0.2997, 0.6537, 0.5612], ["O", 0.7241, 0.2139, 0.8259], ["O", 0.6663, 0.587, 0.6742], ["Al", 0.38, 0.3535, 0.5213], ["O", 0.8289, 0.7538, 0.6442], ["O", 0.0614, 0.6609, 0.6546], ["O", 0.7654, 0.9713, 0.9477], ["O", 0.8601, 0.2208, 0.6105], ["Al", 0.3832, 0.8145, 0.7571], ["Al", 0.2693, 0.0435, 0.8], ["O", 0.6069, 0.5732, 0.4687], ["O", 0.6355, 0.121, 0.4544], ["O", 0.0057, 0.9416, 0.4931], ["O", 0.5281, 0.8994, 0.8958], ["O", 0.5697, 0.7221, 0.8433], ["Al", 0.6113, 0.9468, 0.7235], ["Al", 0.6026, 0.9627, 0.6267], ["Al", 0.6898, 0.9464, 0.895], ["O", 0.1303, 0.8312, 0.5693], ["Al", 0.6348, 0.3505, 0.813], ["O", 0.9429, 0.0002, 0.5799], ["O", 0.5887, 0.3374, 0.8713], ["Al", 0.8642, 0.5049, 0.7595], ["Al", 0.4981, 0.1192, 0.7795], ["O", 0.9893, 0.2233, 0.8443], ["Al", 0.9987, 0.0642, 0.7404], ["O", 0.4634, 0.0157, 0.4964], ["O", 0.8468, 0.4183, 0.5588], ["O", 0.5487, 0.8089, 0.6481], ["O", 0.1188, 0.1231, 0.9904], ["O", 0.4314, 0.4012, 0.4696], ["O", 0.52, 0.2747, 0.7819], ["O", 0.5433, 0.0826, 0.5951], ["O", 0.3882, 0.633, 0.8725], ["Al", 0.8646, 0.3442, 0.5104], ["O", 0.6421, 0.062, 0.7614], ["Al", 0.8735, 0.8477, 0.8341], ["O", 0.049, 0.5577, 0.5734], ["O", 0.4815, 0.3202, 0.9549], ["O", 0.9383, 0.3836, 0.7337], ["O", 0.5514, 0.4906, 0.8018], ["O", 0.1496, 0.2441, 0.9034], ["Al", 0.0066, 0.3875, 0.8394], ["O", 0.1173, 0.6463, 0.9844], ["O", 0.0762, 0.2692, 0.5618], ["Al", 0.9979, 0.8824, 0.5441], ["O", 0.4572, 0.2268, 0.5445], ["Al", 0.0848, 0.2542, 0.5047], ["Al", 0.7987, 0.376, 0.6121], ["Al", 0.8935, 0.5868, 0.5537], ["O", 0.6229, 0.1453, 0.984], ["O", 0.9825, 0.0853, 0.6803], ["Al", 0.9119, 0.9272, 0.9276], ["Al", 0.9088, 0.6203, 0.6629], ["O", 0.1901, 0.0262, 0.8541], ["O", 0.3424, 0.3954, 0.8676], ["O", 0.3139, 0.7839, 0.4841], ["Al", 0.3955, 0.733, 0.6597], ["O", 0.3064, 0.6403, 0.6985], ["Al", 0.4849, 0.0443, 0.8767], ["Al", 0.2856, 0.1923, 0.6209], ["O", 0.6352, 0.3654, 0.6172], ["O", 0.2784, 0.2037, 0.8189], ["O", 0.2587, 0.0887, 0.667], ["Al", 0.5913, 0.5684, 0.5277], ["Al", 0.034, 0.0671, 0.8404], ["Al", 0.4333, 0.0582, 0.5504], ["O", 0.7219, 0.8372, 0.7118], ["Al", 0.0908, 0.3585, 0.7439], ["O", 0.1198, 0.376, 0.7989], ["O", 0.1013, 0.0284, 0.7833], ["O", 0.9817, 0.0476, 0.9004], ["O", 0.22, 0.5218, 0.6229], ["Al", 0.3869, 0.7607, 0.5321], ["O", 0.4514, 0.5812, 0.6313], ["Al", 0.3635, 0.5241, 0.5871], ["Al", 0.5296, 0.2499, 0.5965], ["O", 0.394, 0.1613, 0.8961], ["Al", 0.4504, 0.3141, 0.9007], ["O", 0.1396, 0.5986, 0.4623], ["O", 0.2808, 0.072, 0.583], ["Al", 0.4788, 0.4126, 0.756], ["Al", 0.1597, 0.6745, 0.5943], ["Al", 0.6939, 0.7717, 0.5424], ["Al", 0.9946, 0.2126, 0.905], ["Al", 0.1195, 0.1705, 0.6758], ["O", 0.6372, 0.6383, 0.9927], ["Al", 0.1355, 0.4072, 0.5894], ["O", 0.7412, 0.3399, 0.4787], ["O", 0.7277, 0.6145, 0.5528], ["O", 0.9796, 0.8313, 0.9623], ["O", 0.7775, 0.4765, 0.9569], ["O", 0.9788, 0.8832, 0.7417], ["Al", 0.7006, 0.2257, 0.8815], ["Al", 0.2705, 0.3584, 0.8168], ["Al", 0.6345, 0.8254, 0.8078], ["O", 0.6265, 0.0955, 0.894], ["Al", 0.8514, 0.7857, 0.7396], ["O", 0.1516, 0.2761, 0.6357], ["Al", 0.4682, 0.611, 0.8223], ["O", 0.2757, 0.4026, 0.5617], ["Al", 0.8364, 0.1296, 0.6575], ["O", 0.8776, 0.4826, 0.6405], ["O", 0.0188, 0.7849, 0.8252], ["O", 0.8256, 0.2483, 0.9109], ["Al", 0.485, 0.7461, 0.8951], ["O", 0.0069, 0.3899, 0.4838], ["O", 0.1555, 0.5521, 0.854], ["O", 0.7849, 0.7781, 0.7925], ["O", 0.371, 0.0772, 0.7488], ["O", 0.5378, 0.8531, 0.7643], ["O", 0.5327, 0.0197, 0.6812], ["O", 0.7406, 0.8037, 0.4903], ["O", 0.3691, 0.859, 0.7035], ["O", 0.96, 0.4274, 0.889], ["O", 0.8991, 0.9985, 0.8213], ["O", 0.4818, 0.4732, 0.5485], ["O", 0.6852, 0.8794, 0.5829], ["Al", 0.6807, 0.7364, 0.6665], ["O", 0.9229, 0.1946, 0.5154], ["O", 0.4683, 0.7334, 0.9495], ["O", 0.7612, 0.9958, 0.6431], ["Al", 0.1798, 0.5719, 0.6736], ["O", 0.746, 0.394, 0.771], ["O", 0.9186, 0.5939, 0.4983], ["Al", 0.7681, 0.0776, 0.8008], ["O", 0.8679, 0.1407, 0.7591], ["O", 0.3867, 0.667, 0.7782], ["Al", 0.8767, 0.3881, 0.9323], ["O", 0.5387, 0.7185, 0.5323], ["O", 0.8246, 0.8483, 0.8873], ["O", 0.4088, 0.2797, 0.6287], ["O", 0.16, 0.48, 0.7186], ["Al", 0.1064, 0.8451, 0.7787], ["O", 0.6861, 0.9537, 0.8342], ["O", 0.1092, 0.1367, 0.461], ["O", 0.9441, 0.5267, 0.8079], ["O", 0.2642, 0.8825, 0.7847], ["O", 0.2734, 0.789, 0.6284], ["Al", 0.3757, 0.0183, 0.6965], ["O", 0.3309, 0.445, 0.7748]]}, "definitions": "The barrier for holes is the channel's valence edge less the insulator's, and that for electrons is the insulator's conduction edge less the channel's. By our own rule, the glass's valence edge passes over one filled level for every 20 anions, which in oxides usually puts it 0.2 to 0.7 eV under the highest, and with nitrogen can put it further. Its conduction edge passes over up to as many empty levels that are spread over fewer than ten atoms.", "run_times": ["r²SCAN and HSE06 on the channel's crystal in our DFT code (8 atoms): 40 s on 16 vCPUs (AMD EPYC).", "melt, quench and vibrations of the glass with PET-MAD, 6 runs (125 atoms): 1,840 to 2,189 s each on 4 vCPUs (Intel Xeon).", "r²SCAN relaxation of the glass in our DFT code, 6 runs (125 atoms): 111 to 282 s each on 16 vCPUs (AMD EPYC, Intel Xeon).", "levels of the glass in our DFT code, once with HSE06 and twice with dielectric-dependent PBE0, 6 runs (125 atoms): 141 to 354 s each on 16 vCPUs (AMD EPYC, Intel Xeon).", "melt and quench of the insulator on the channel with PET-MAD, 10 runs (249 atoms): 605 to 2,844 s each on 16 vCPUs (AMD EPYC, Intel Xeon).", "r²SCAN relaxation of the stack in our DFT code, 10 runs (249 atoms): 119 to 431 s each on 16 vCPUs (AMD EPYC, Intel Xeon)."]}